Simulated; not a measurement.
{"formula": "Ba2Cr4GeSe10", "space_group": "P-1", "property": "effective masses", "method": {"name": "r²SCAN+rVV10 without spin–orbit coupling or phonons, as the bare bands' conductivity masses, averaged over each edge's carriers at 300 K", "program": "The DFT code and BoltzTraP2 26.3.1", "known_error": "We have no test on magnets, whose masses depend strongly on the functional."}, "notes": ["A carrier's mass is the harmonic mean over directions.", "The distance to the next band is the least at one k-point, among the states within 0.1 eV of the edge.", "The moments are held in their order, which a real crystal may have lost at 300 K. Another order, even of nearly the same energy, can halve or double a heavy mass.", "Values are capped at 50 mₑ. A heavier mass is only rough, and the interpolation's noise can make it far too light.", "The remaining notes are on the crystal's structure and ground state.", "Without a U, the gap in r²SCAN+rVV10 of a compound with moments on an open d shell can be several times too narrow.", "r²SCAN+rVV10 can choose the wrong magnetic order, or give one to a crystal that really has none."], "values": {"electron_mass_mₑ": 2.1, "electron_masses_by_direction_mₑ": {"at 15° from b": 1.1, "at 15° from a": 2.0, "normal to the ab plane": "over 50"}, "electron_density_of_states_mass_mₑ": 2.8, "effective_density_of_conduction_states_at_300_K_per_cm3": 1.2e+20, "distance_to_the_next_conduction_band_of_its_spin_eV": 0.01, "hole_mass_mₑ": 0.98, "hole_masses_by_direction_mₑ": {"at 16° from [1−10]": 0.46, "at 20° from a": 1.2, "normal to the ab plane": 24}, "hole_density_of_states_mass_mₑ": 1.9, "effective_density_of_valence_states_at_300_K_per_cm3": 6.7e+19, "distance_to_the_next_valence_band_of_its_spin_eV": 0.02}, "structure": {"cell": {"a": 7.137, "b": 9.612, "c": 12.782, "alpha": 108.43, "beta": 97.99, "gamma": 89.85}, "sites": [["Ba", "2i", 0.211, 0.4206, 0.3247], ["Ba", "2i", 0.2698, 0.1455, 0.579], ["Cr", "2i", 0.0917, 0.0147, 0.8796], ["Cr", "2i", 0.113, 0.3399, 0.9859], ["Cr", "2i", 0.3743, 0.6641, 0.0101], ["Cr", "2i", 0.4032, 0.9836, 0.1176], ["Ge", "2i", 0.2731, 0.7518, 0.5907], ["Se", "2i", 0.0235, 0.8898, 0.6679], ["Se", "2i", 0.0986, 0.5189, 0.8821], ["Se", "2i", 0.1474, 0.1476, 0.0866], ["Se", "2i", 0.1652, 0.812, 0.153], ["Se", "2i", 0.2276, 0.7778, 0.4115], ["Se", "2i", 0.2772, 0.5132, 0.6019], ["Se", "2i", 0.3365, 0.1905, 0.852], ["Se", "2i", 0.352, 0.8528, 0.908], ["Se", "2i", 0.3997, 0.4804, 0.1102], ["Se", "2i", 0.4417, 0.1083, 0.3317]], "relaxed_in": "r²SCAN+rVV10", "starting_structure": "a calculated one from the Open Quantum Materials Database"}, "ground_state": {"method": "r²SCAN+rVV10", "program": "dft", "energy_above_hull_meV_per_atom": 0, "magnetic_order": "antiferromagnetic"}, "notes_on_the_results": {"notes": ["Electrons: 1.14 mₑ at 15° from b, 1.99 at 15° from a and 57 normal to the ab plane, with a harmonic mean of 2.15. Their density-of-states mass, with all bands and valleys, is 2.78 mₑ. At the edge's own wavevector, the next band of its spin lies 0.04 eV higher. Among the states within 0.1 eV of the edge, that vertical distance falls to about 0.01 eV.", "The magnetic cell is twice as large as the crystal's primitive cell. That folds the bands, so the next band can be the same one, brought from another wavevector.", "The remaining notes are on the crystal's structure and ground state.", "Against the structure on which the magnetic orders were first compared, the lowest one's relaxation shifts atoms by up to 0.06 Å."]}, "run_times": {"this_property": ["r²SCAN+rVV10 single point with band energies, 9 runs (68 atoms, 32 k-points, spin-polarised): from 3.7 min (bands at 19 k-points) to 18 min (bands at 160 k-points) on 16 vCPUs (AMD EPYC), summing to 1.8 h.", "BoltzTraP2, band interpolation and Boltzmann transport (68 atoms, 22 bands, 484 irreducible k-points): 16 s on 4 vCPUs (Intel Xeon).", "Together these used 29 vCPU-hours."]}}